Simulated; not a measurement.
{"formula": "LiSr3TaO6", "space_group": "R-3c", "property": "quasiparticle band gap", "method": {"name": "G₀W₀ from r²SCAN, without phonons or spin–orbit coupling, but for the values that name the coupling", "program": "dft", "known_error": "In our tests on 47 oxides of early transition metals, G₀W₀ from r²SCAN was nearly always too wide: by 0.3 eV on average against ten band gaps, and by 1.2 against 37 edges of absorption. With Ti, V or Cr that is probably partly because our basis is incomplete."}, "notes": ["For the gap with spin–orbit coupling, each band edge is moved as the coupling moves it in r²SCAN.", "Excitons absorb light below this gap: by some tens of meV in a covalent semiconductor, by up to several tenths of an eV in an oxide, and by 1 to 4 eV where molecular ions or separate groups, such as NO₂⁻ or VO₄³⁻, hold them.", "The DFT code gives the quasiparticle levels, and our own scripts extrapolate them in plane waves and k-points and interpolate them onto a denser mesh of k-points.", "Coordinates of k are in the reciprocal axes of the conventional cell."], "caution": "Some of these results are doubtful; see the notes after them.", "values": {"band_gap_eV": 6.12, "gap_type": "direct, or nearly so", "valence_top_at": "zone-boundary point k = (0.5, 0.5, 0)", "conduction_bottom_at": "zone-boundary point k = (0.5, 0.5, 0)", "least_direct_gap_eV": 6.12, "numerical_error_eV": 0.09, "quasiparticle_weight_at_valence_top": 0.77, "quasiparticle_weight_at_conduction_bottom": 0.83, "gap_between_the_same_states_in_r²SCAN_eV": 4.35, "gap_between_the_same_states_with_bare_exchange_eV": 14.1, "band_gap_with_spin_orbit_eV": 6.11, "least_direct_gap_with_spin_orbit_eV": 6.11}, "structure": {"cell": {"a": 9.81, "c": 11.176}, "sites": [["Li", "6a", 0, 0, 0.25], ["Sr", "18e", 0.3521, 0, 0.25], ["Ta", "6b", 0, 0, 0], ["O", "36f", 0.0246, 0.1761, 0.3957]], "relaxed_in": "r²SCAN", "starting_structure": "a calculated one from the Materials Project"}, "ground_state": {"method": "r²SCAN", "program": "dft", "energy_above_hull_meV_per_atom": 0, "band_gap_eV": 4.35, "band_gap_with_spin_orbit_eV": 4.34, "magnetic_order": "none"}, "notes_on_the_results": {"notes": ["Other k-points, in another valley or along a flat band, lie so near an edge in energy that whether the gap is direct is too close to tell. Taken at face value, the valence band is 0.04 eV lower at a point near k = (0, 0.21, 0.75) than at the zone-boundary point k = (0.5, 0.5, 0).", "On 16 k-points, with the screening and the empty bands cut off at 100 eV, G₀W₀'s gap is an unconverged 5.67 eV. Extrapolating the mesh, from 8 and 16 points, changes that by 0.00 eV. Extrapolating the basis, by runs with harder PAW files and cutoffs of up to 260 eV on a coarser mesh, and by a remainder that is fitted to higher cutoffs in small cells, changes it by +0.44 eV. The numerical error is about ±0.09 eV, mostly from the basis.", "Spin–orbit coupling changes r²SCAN's gap by under 0.02 eV."]}, "run_times": {"this_property": ["G₀W₀@r²SCAN quasiparticle energies with their ground state, 3 runs (22 atoms): from 16 s (4 k-points, 787 bands, 100 eV screening cutoff) to 41 s (4 k-points, 855 bands, 105 eV screening cutoff) on 4 vCPUs (Intel Xeon), summing to 90 s.", "G₀W₀@r²SCAN quasiparticle energies with their ground state, 2 runs (22 atoms): 14 s (16 k-points, 787 bands, 100 eV screening cutoff) and 19 s (4 k-points, 1,590 bands, 165 eV screening cutoff) on 16 vCPUs (AMD EPYC).", "G₀W₀@r²SCAN quasiparticle energies with their ground state (22 atoms, 4 k-points, 3,052 bands, 260 eV screening cutoff): 46 s on 60 vCPUs (AMD EPYC).", "r²SCAN single point with band energies (22 atoms, 32 k-points, bands at 1 k-point): 6 s on 4 vCPUs (AMD EPYC).", "r²SCAN+SOC single point with band energies (22 atoms, 32 k-points, with a search for the band edges over many further k-points): 9 s on 16 vCPUs (AMD EPYC).", "Together these used 64 vCPU-minutes."]}}